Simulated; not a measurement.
{"formula": "SrPtBi2", "space_group": "Cmmm", "property": "relaxed structure and formation energy", "method": {"name": "r²SCAN+rVV10", "program": "dft"}, "notes": ["A learned potential took the relaxation's first steps, and DFT finished it. No distortion of lower symmetry was looked for, except any that an order of spins or orbitals brings, so the crystal may be unstable against one.", "The values with spin–orbit coupling rest on a further run, with no atom moved. All the others leave it out. In our tests on four compounds of Pb, formation energies lay 0.12 eV per atom below measured enthalpies on average without the coupling, and 0.03 below with it.", "The hull is built from a list of measured and predicted phases of these elements, in the same method. Most of those were relaxed by a learned potential and then loosely by DFT, which in a few left the potential's cell as it was.", "In our tests the cohesive energies of 22 transition metals missed by 0.4 eV per atom on average, and a compound carries its elements' errors in proportion.", "Without spin–orbit coupling, which lowers free atoms of Tl, Pb, Bi and Po, the cohesive energy is too high.", "The states at the Fermi level are averaged over about 0.1 eV.", "The formation energy is relative to fcc Sr (ferromagnetic in r²SCAN+rVV10, unlike the real metal; the moments lower that metal by about 8 meV per Sr atom), fcc Pt and rhombohedral Bi."], "structure": {"cell": {"a": 6.211, "b": 8.712, "c": 4.322}, "sites": [["Sr", "2a", 0, 0, 0], ["Pt", "2b", 0.5, 0, 0], ["Bi", "4j", 0, 0.3046, 0.5]], "relaxed_in": "r²SCAN+rVV10", "before_relaxation": {"source": "a calculated one from the Alexandria database", "space_group": "Cmmm", "cell": {"a": 6.237, "b": 8.927, "c": 4.395}, "sites": [["Sr", "2a", 0, 0, 0], ["Pt", "2b", 0.5, 0, 0], ["Bi", "4j", 0, 0.308, 0.5]]}}, "values": {"formation_energy_eV_per_atom": -0.646, "energy_above_hull_meV_per_atom": 41, "cohesive_energy_eV_per_atom": 3.94, "band_gap_eV": 0.0, "states_at_fermi_level_per_eV_per_atom": 0.17, "unenhanced_sommerfeld_coefficient_mJ_per_K2_per_mol_of_atoms": 0.41, "density_g_per_cm3": 9.95, "volume_Å3_per_atom": 29.24, "magnetic_order": "none", "formation_energy_with_spin_orbit_eV_per_atom": -0.59, "band_gap_with_spin_orbit_eV": 0.0, "states_at_fermi_level_with_spin_orbit_per_eV_per_atom": 0.19, "dimensions_of_bonding": 3, "is_polar": false, "nearest_neighbours_Å": {"Pt–Bi": 2.75, "Sr–Pt": 3.11}, "neighbours": {"Sr": "2 Pt at 3.11 Å (180° apart) and 4 Bi at 3.42 Å", "Pt": "4 Bi at 2.75 Å and 2 Sr at 3.11 Å", "Bi": "2 Pt at 2.75 Å (104° apart), 3 Bi (2 at 3.25 and 1 at 3.40 Å) and 2 Sr at 3.42 Å"}, "lowest_mixture_of_other_formulas": [{"formula": "SrPtBi", "space_group": "Pnma", "share_of_atoms": 0.45, "formation_energy_eV_per_atom": -0.868, "structure_is_from": "Alexandria"}, {"formula": "PtBi2", "space_group": "Pbca", "share_of_atoms": 0.3, "formation_energy_eV_per_atom": -0.274, "structure_is_from": "the Materials Project"}, {"formula": "Sr2Bi3", "space_group": "Pnna", "share_of_atoms": 0.25, "formation_energy_eV_per_atom": -0.855, "structure_is_from": "the Materials Project"}], "energy_above_that_mixture_meV_per_atom": 41}, "notes_on_the_results": {"notes": ["Another structure of this formula, one from OQMD in space group Pnma, lies 28 meV per atom below the crystal. That structure has a formation energy of −0.674 eV per atom and 27.7 Å³ per atom, and is listed with 48 atoms in its primitive cell. On its own mesh of k-points, that structure's gap is zero in r²SCAN+rVV10.", "The relaxed crystal is itself among the listed phases, one from Alexandria.", "No moments survive from a start with parallel spins.", "Its electrons could fill whole bands, but these overlap the next by at least 1.13 eV."], "on_the_method": {"known_error": "On compounds with a large volume per atom in our tests, it missed measured formation enthalpies by 0.06 eV per atom and volumes by 1.7% on average. Its competing phases and elements may have used any of our builds. Put on one zero, their energies agreed within 0.13 meV per atom in nine of ten, but about one magnetic run in fifty ended in another state."}}, "run_times": {"relaxation_and_ground_state": ["The learned potential PET-MAD, first guess at the structure, which DFT may not use (4 atoms): 11 s on 4 vCPUs (AMD EPYC).", "r²SCAN+rVV10 single point, 3 runs (4 atoms): from 6 s (256 k-points, light settings) to 8 s (256 k-points, spin-polarised, light settings) on 4 vCPUs (AMD EPYC), summing to 21 s.", "r²SCAN+rVV10 relaxation (4 atoms, 288 k-points, 6 steps): 18 s on 4 vCPUs (AMD EPYC).", "r²SCAN+rVV10 relaxation (4 atoms, 1,936 k-points, 6 steps): 19 s on 16 vCPUs (AMD EPYC).", "r²SCAN+rVV10 single point with band energies (4 atoms, 420 k-points, bands at 317 k-points): 7 s on 16 vCPUs (AMD EPYC).", "r²SCAN+rVV10 single point with density of states (4 atoms, 1,573 k-points): 13 s on 16 vCPUs (AMD EPYC).", "r²SCAN+rVV10+SOC single point with density of states (4 atoms, 1,573 k-points): 13 s on 16 vCPUs (AMD EPYC).", "Together these used 17 vCPU-minutes."]}}